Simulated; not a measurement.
{"formula": "C17H15BF2N2O2", "space_group": "P-1", "property": "relaxed structure and formation energy", "method": {"name": "r²SCAN+rVV10", "program": "dft", "known_error": "On molecular and organic crystals with hydrogen in our tests, none with a Hubbard U, it put 14 formation energies 0.1 eV per atom below their measured enthalpies, and made volumes 5% too small, on average. Its competing phases and elements may have used any of our builds. Put on one zero, their energies agreed within 0.13 meV per atom in nine of ten, but about one magnetic run in fifty ended in another state."}, "notes": ["The hull is built from a list of measured and predicted phases of these elements, in the same method. Most of those were relaxed by a learned potential and then loosely by DFT, which in a few left the potential's cell as it was.", "The formation energy leaves out zero-point energy, which matters with so much hydrogen.", "The cohesive energy is relative to free atoms, and not to free molecules.", "An organic compound can lie far above the hull and still keep, since its bonds change only over high barriers.", "The groups are judged by their atoms' distances, and leave out bonds to metals.", "A label such as C1 counts that element's sites, in the structure's order.", "The formation energy is relative to graphite, H₂ molecules, α-rhombohedral B, O₂ molecules, N₂ molecules and F₂ molecules.", "Our list of phases has no other structure of this formula, so none was compared."], "caution": "Some of these results are doubtful; see the notes after them.", "structure": {"cell": {"a": 7.35, "b": 10.014, "c": 10.939, "alpha": 113.15, "beta": 98.8, "gamma": 91.87}, "sites": [["C", "2i", 0.062, 0.3293, 0.3666], ["C", "2i", 0.0728, 0.2618, 0.4566], ["C", "2i", 0.0813, 0.2503, 0.233], ["C", "2i", 0.1041, 0.1156, 0.4137], ["C", "2i", 0.1129, 0.1049, 0.1901], ["C", "2i", 0.1256, 0.0367, 0.2804], ["C", "2i", 0.1601, 0.8841, 0.2343], ["C", "2i", 0.2437, 0.5698, 0.992], ["C", "2i", 0.2736, 0.4268, 0.9773], ["C", "2i", 0.3048, 0.3256, 0.8574], ["C", "2i", 0.3134, 0.1121, 0.9197], ["C", "2i", 0.3309, 0.1756, 0.8272], ["C", "2i", 0.3306, 0.9666, 0.8862], ["C", "2i", 0.3705, 0.0855, 0.7005], ["C", "2i", 0.3709, 0.8788, 0.7595], ["C", "2i", 0.3906, 0.9387, 0.6657], ["C", "2i", 0.426, 0.6429, 0.611], ["H", "2i", 0.0373, 0.443, 0.3984], ["H", "2i", 0.0549, 0.3218, 0.5601], ["H", "2i", 0.068, 0.3024, 0.1626], ["H", "2i", 0.1112, 0.062, 0.4827], ["H", "2i", 0.1252, 0.0413, 0.0864], ["H", "2i", 0.2434, 0.6015, 0.9076], ["H", "2i", 0.2716, 0.4, 0.0641], ["H", "2i", 0.2848, 0.1785, 0.0186], ["H", "2i", 0.3103, 0.3611, 0.7758], ["H", "2i", 0.314, 0.9162, 0.9557], ["H", "2i", 0.3122, 0.6327, 0.5298], ["H", "2i", 0.3875, 0.1333, 0.6291], ["H", "2i", 0.4189, 0.8722, 0.5666], ["H", "2i", 0.4408, 0.5382, 0.6177], ["H", "2i", 0.4455, 0.3178, 0.4083], ["B", "2i", 0.2122, 0.6673, 0.2483], ["O", "2i", 0.1733, 0.8201, 0.3202], ["O", "2i", 0.3887, 0.7386, 0.739], ["N", "2i", 0.1807, 0.8071, 0.1098], ["N", "2i", 0.2135, 0.6706, 0.1048], ["F", "2i", 0.0734, 0.5683, 0.2442], ["F", "2i", 0.3818, 0.6401, 0.3035]], "relaxed_in": "r²SCAN+rVV10", "before_relaxation": {"source": "a measured one from the Crystallography Open Database", "space_group": "P-1", "cell": {"a": 7.656, "b": 10.074, "c": 11.218, "alpha": 112.31, "beta": 97.31, "gamma": 91.87}, "sites": [["C", "2i", 0.0706, 0.3156, 0.3674], ["C", "2i", 0.0827, 0.2458, 0.4516], ["C", "2i", 0.0849, 0.2419, 0.2385], ["C", "2i", 0.113, 0.1011, 0.4073], ["C", "2i", 0.1152, 0.0983, 0.1939], ["C", "2i", 0.131, 0.0271, 0.2786], ["C", "2i", 0.1643, 0.8747, 0.2305], ["C", "2i", 0.2453, 0.5686, 0.995], ["C", "2i", 0.2743, 0.4246, 0.9777], ["C", "2i", 0.3043, 0.3281, 0.8627], ["C", "2i", 0.315, 0.1111, 0.918], ["C", "2i", 0.3293, 0.1769, 0.8306], ["C", "2i", 0.3328, 0.967, 0.884], ["C", "2i", 0.3662, 0.0915, 0.708], ["C", "2i", 0.369, 0.8835, 0.7612], ["C", "2i", 0.3862, 0.9454, 0.6729], ["C", "2i", 0.4209, 0.6494, 0.6154], ["H", "2i", 0.0527, 0.413, 0.3977], ["H", "2i", 0.0706, 0.2955, 0.5385], ["H", "2i", 0.0741, 0.289, 0.1812], ["H", "2i", 0.1211, 0.054, 0.4646], ["H", "2i", 0.1251, 0.0488, 0.1066], ["H", "2i", 0.2483, 0.5955, 0.9246], ["H", "2i", 0.2726, 0.3964, 0.0475], ["H", "2i", 0.2929, 0.1661, 0.0015], ["H", "2i", 0.3097, 0.3617, 0.7966], ["H", "2i", 0.3204, 0.9251, 0.9438], ["H", "2i", 0.3277, 0.6491, 0.5494], ["H", "2i", 0.3779, 0.133, 0.6478], ["H", "2i", 0.411, 0.8901, 0.5903], ["H", "2i", 0.4279, 0.5535, 0.6131], ["H", "2i", 0.4688, 0.3171, 0.4001], ["B", "2i", 0.2091, 0.6579, 0.2427], ["O", "2i", 0.1759, 0.8085, 0.3129], ["O", "2i", 0.3852, 0.7422, 0.7397], ["N", "2i", 0.184, 0.8029, 0.1106], ["N", "2i", 0.2148, 0.6642, 0.1036], ["F", "2i", 0.0727, 0.5638, 0.2384], ["F", "2i", 0.3666, 0.6243, 0.2908]]}}, "values": {"formation_energy_eV_per_atom": -0.32, "energy_above_hull_meV_per_atom": 236, "cohesive_energy_eV_per_atom": 5.18, "band_gap_eV": 1.94, "gap_is_direct": true, "least_direct_gap_eV": 1.94, "density_g_per_cm3": 1.5, "volume_Å3_per_atom": 9.33, "magnetic_order": "none", "covalent_groups_of_non_metals_per_formula_unit": {"C17H15BF2N2O2": 1}, "dimensions_of_bonding": 0, "is_polar": false, "nearest_neighbours_Å": {"C–H": 1.08, "C–N": 1.31, "C–O": 1.32, "C–C": 1.36, "B–F": 1.38}, "neighbours": {"C1, C2, C3, C4, C5, C9, C10, C11, C13, C14 and C16": "1 H at 1.08 to 1.09 Å and 2 C at 1.36 to 1.43 Å (C–C–C 119 to 126°)", "C6 and C12": "3 C at 1.40 to 1.45 Å", "C7": "1 N at 1.31 Å, 1 O at 1.32 Å and 1 C at 1.45 Å", "C8": "1 H at 1.09 Å, 1 N at 1.31 Å and 1 C at 1.41 Å (N–C–C 123°)", "C15": "1 O at 1.35 Å and 2 C at 1.40 Å", "C17": "3 H at 1.09 Å and 1 O at 1.43 Å", "H1, H2, H3, H4, H5, H6, H7, H8, H9, H10, H11, H12, H13, H14 and H15": "1 C at 1.08 to 1.09 Å", "B": "2 F at 1.38 Å, 1 O at 1.48 Å and 1 N at 1.58 Å", "O1": "1 C at 1.32 Å and 1 B at 1.48 Å (C–O–B 108°)", "O2": "2 C at 1.35 and 1.43 Å (118° apart)", "N1": "1 C at 1.31 Å and 1 N at 1.38 Å (C–N–N 105°)", "N2": "1 C at 1.31 Å, 1 N at 1.38 Å (C–N–N 119°) and 1 B at 1.58 Å", "F1 and F2": "1 B at 1.38 Å"}, "lowest_mixture_of_other_formulas": [{"formula": "C", "share_of_atoms": 0.397}, {"formula": "NH4F", "space_group": "P-43m", "share_of_atoms": 0.267, "formation_energy_eV_per_atom": -0.962, "structure_is_from": "our own calculations"}, {"formula": "CH4", "space_group": "I-43m", "share_of_atoms": 0.192, "formation_energy_eV_per_atom": -0.258, "structure_is_from": "the Materials Project"}, {"formula": "NH4B3O5", "space_group": "C2/c", "share_of_atoms": 0.067, "formation_energy_eV_per_atom": -1.793, "structure_is_from": "the Materials Project"}, {"formula": "H3BO3", "space_group": "P-1", "share_of_atoms": 0.06, "formation_energy_eV_per_atom": -1.633, "structure_is_from": "the Materials Project"}, {"formula": "NH4BF4", "space_group": "Pnma", "share_of_atoms": 0.017, "formation_energy_eV_per_atom": -1.911, "structure_is_from": "the Materials Project"}], "energy_above_that_mixture_meV_per_atom": 236}, "measured": ["Measured at an unlisted temperature: a = 7.656 Å, b = 10.074 Å, c = 11.218 Å, α = 112.31°, β = 97.31° and γ = 91.87° (Yu et al., Journal of Materials Chemistry C, 2019; COD 7237716). The relaxed volume is 8.0% smaller. In the measured cell, the relaxed fractional coordinates put every atom but H within 0.20 Å of its measured place, and every H within 0.33 Å. A measured place of H is often rough, above all where it was found with X-rays, which hardly see H and put it too near the atom that it is bonded to."], "notes_on_the_results": {"notes": ["DFT reaches this structure both by itself and after a learned potential has taken the relaxation's first steps. No distortion of lower symmetry was looked for, except any that an order of spins or orbitals brings, so the crystal may be unstable against one.", "Its volume ends 8% smaller than in the measured structure from which it began. The calculation leaves out thermal and zero-point expansion.", "The strongest bonds, judged by their lengths, form separate C₁₇H₁₅BO₂N₂F₂ groups, and the shortest contact between those is H–H at 2.18 Å. Between atoms other than H it is C–F at 3.03 Å.", "The NH₄F in the mixture lies 11 meV per atom below a measured form, which is in space group P6_3mc (COD 2107259).", "No moments survive from a start with parallel spins.", "The band gap is direct, at the zone-boundary point k = (0.5, 0, 0). The valence bands are as high at the zone-boundary point k = (0.5, 0, −0.5), to within 0.01 eV. Here k is in the reciprocal axes of the conventional cell.", "In our tests on crystals of molecules, so narrow a gap in r²SCAN+rVV10 was typically 25 to 40% narrower than HSE06's, which may itself be too narrow."]}, "run_times": {"relaxation_and_ground_state": ["The learned potential PET-MAD, first guess at the structure, which DFT may not use (78 atoms): 64 s on 4 vCPUs (AMD EPYC).", "r²SCAN+rVV10 single point, 2 runs (78 atoms, 18 k-points, spin-polarised): 23 to 25 s each on 16 vCPUs.", "r²SCAN+rVV10 relaxation, 5 runs (78 atoms): from 11 s (18 k-points, 2 steps) to 43 s (18 k-points, 16 steps) on 16 vCPUs (AMD EPYC), summing to 2.0 min.", "r²SCAN+rVV10 single point with band energies, 2 runs (78 atoms, 18 k-points): 19 s (bands at 45 k-points) and 24 s (bands at 66 k-points) on 16 vCPUs (AMD EPYC).", "Together these used 61 vCPU-minutes."]}}